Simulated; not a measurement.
{"formula": "ZnGa2SiAs4", "space_group": "I-42m", "property": "point defect", "of": {"defect": "As vacancy"}, "method": {"name": "HSE06 supercell at one k-point, with the atoms held where r²SCAN left them after a search in PBEsol, and corrected for its size", "program": "VASP 6.6.1, with our DFT code for the band gap and the permittivities, and pydefect 0.10.1 for the correction", "known_error": "Seven anion vacancies' levels were 0.5 eV from measured ones on average."}, "notes": ["The remaining notes are on the crystal's structure and ground state.", "The gap in r²SCAN is typically 20 to 30% too narrow, by our tests."], "caution": "Some of these results are doubtful; see the notes after them.", "structure": {"cell": {"a": 5.637, "c": 11.126}, "sites": [["Zn", "2a", 0, 0, 0], ["Ga", "4d", 0, 0.5, 0.25], ["Si", "2b", 0, 0, 0.5], ["As", "8i", 0.2435, 0.2435, 0.3781]], "relaxed_in": "r²SCAN", "starting_structure": "a calculated one from the Alexandria database"}, "values": {"host_band_gap_eV": 1.68, "stable_charges": [1, 0, -1, -3], "further_charges_may_be_stable": true, "transition_levels": [{"charges": "+1/0", "above_valence_band_eV": 0.77, "below_conduction_band_eV": 0.91}, {"charges": "0/-1", "above_valence_band_eV": 0.87, "below_conduction_band_eV": 0.8}, {"charges": "-1/-3", "above_valence_band_eV": 1.37, "below_conduction_band_eV": 0.31}]}, "ground_state": {"method": "r²SCAN", "program": "our DFT code", "energy_above_hull_meV_per_atom": 1, "magnetic_order": "none"}, "notes_on_the_results": {"notes": ["Charges from +3 to −3 were calculated, in a supercell of 48 atoms whose images lie 10.5 Å apart. There, at one mean-value k-point, away from Γ, VASP relaxed 20 defect structures with PBEsol, and then, with r²SCAN, the best at each charge that the defect held. A relaxation stops, often at its first step in the second functional, once it is predicted to gain under 4 meV more in the first or 8 meV in the second, and that gain is counted. One that runs out of steps may have up to 50 meV left. The size correction (after Kumagai and Oba) uses a static permittivity of 13.1.", "VASP then ran HSE06 on seven of the defect's structures and on the perfect cell, with the atoms held. Those are the states that were stable in r²SCAN or might become so, and the hybrid hasn't tested any other charge. The valence-band top is the perfect cell's highest level, moved by r²SCAN's step from its k-point to the true top, and the gap of 1.7 eV is HSE06's by our DFT code.", "As the Fermi level rises through the gap, the defect's charge goes from +1 to 0, then −1, then −3. (+1/0) lies 0.77 eV above the valence-band top and 0.91 eV below the conduction-band bottom. (0/−1) lies 0.87 eV above the valence-band top and 0.80 eV below the conduction-band bottom. (−1/−3) lies 1.37 eV above the valence-band top and 0.31 eV below the conduction-band bottom. It takes more than one electron at once, but there the charge −2 lies 0.05 eV higher, so near that a negative U isn't shown.", "Counting from the valence-band top, the study from r²SCAN's energies, in the same gap, has (+1/0) at 0.65 eV; (0/−1) at 0.82 eV; (−1/−2) at 1.15 eV; (−2/−3) at 1.24 eV.", "At a charge of +1, its nearest Si (at first 2.37 Å away) moves about 0.3 Å inwards, its nearest Zn (at first 2.45 Å away) moves about 0.35 Å outwards, and its 2 nearest Ga (at first 2.45 Å away) move by up to 0.4 Å outwards and 0.3 Å inwards. At a charge of 0, with one unpaired electron and 37% of the atoms' spin on one Si, its nearest Si (at first 2.37 Å away) moves about 0.05 Å inwards, its nearest Zn (at first 2.45 Å away) moves about 0.35 Å outwards, and its 2 nearest Ga (at first 2.45 Å away) move about 0.4 Å inwards. At a charge of −1, its nearest Si (at first 2.37 Å away) moves about 0.3 Å inwards, its nearest Zn (at first 2.45 Å away) moves about 0.3 Å outwards, and its 2 nearest Ga (at first 2.45 Å away) move about 0.45 Å inwards. At a charge of −3, one Ga atom nearby moves 2.5 Å, into the empty site, and then has 1 Zn at 2.36 Å, 1 Ga at 2.41 Å and 1 Si at 2.41 Å.", "At a charge of −3 it has in effect become Ga on As's site beside a vacancy of Ga. No barrier to that change was calculated, so a plain vacancy may persist, with other levels. Only the nearest neighbours are listed, so longer bonds may be left out.", "The charge 0 is stable by only 0.05 eV, which is within this method's error, so it may not be stable at all."]}, "run_times": {"this_property": ["Our DFT code, r²SCAN single point (8 atoms, 75 k-points): 11 s on 4 vCPUs (AMD EPYC).", "Our DFT code, HSE06 single point with band energies (8 atoms, 5×5×5 k-mesh, bands at 3 k-points): 82 s on 16 vCPUs (AMD EPYC).", "Our DFT code, r²SCAN single point with band energies (8 atoms, 5×5×5 k-mesh, bands at 4 k-points): 11 s on 4 vCPUs (AMD EPYC).", "Our DFT code, r²SCAN DFPT Γ-point phonons, permittivity and Born charges with their ground state (8 atoms, 147 k-points, 8×8×8 k-mesh for the density and further k-points of its own for the field's response): 42 s on 16 vCPUs (AMD EPYC).", "pydefect, finite-size charge corrections, 29 runs: 2 to 4 s each on 4 vCPUs (AMD EPYC), summing to 67 s.", "Its runs, timed or not, include those on the perfect crystal, and the semilocal search for the defect's structures."]}}